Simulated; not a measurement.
{"material": "amorphous TiO₂", "defect": "Nb in place of Ti", "method": "These results are calculated by density functional theory, in the hybrid HSE06 unless a key names another functional. The film is modelled by 6 periodic cells, with no surface, which were chosen from 8 for a low energy and a wide gap. First the learned potential PET-MAD-S 1.6 quenched them from the melt at about 50 K/ps, with springs to keep hot anions from pairing. r²SCAN then aged each by keeping whichever of over 100 local disturbances lowered it, and r²SCAN+rVV10 relaxed it to zero stress. Plain r²SCAN then relaxed its atoms once more. Each site is a random Ti atom of a cell. The film only relaxes about the defect, and isn't melted or annealed with it, so an impurity that was there during growth may be bonded otherwise. Our plane-wave PAW DFT code relaxed each charge at fixed volume and spin, first in r²SCAN (500 eV) from distorted starts and from the neighbouring charges' structures, and then in HSE06 (450 eV) from the best of those, at Γ. Spin–orbit coupling and zero-point motion are left out. Charged cells have Kumagai and Oba's correction, and vertical levels that of Gake et al., both in our own code, with the film's dielectric constants from perturbation theory in r²SCAN, at Γ in one to three of its cells.", "known_error": "In our tests, mostly on vacancies, H and main-group guests in oxides and nitrides, a site's thermodynamic level in HSE06 moved by 0.05 eV in VASP at the same structures (root mean square), by 0.2 in a cell four times as large, and by 0.2 with 60% more starts, which moved a mean of six sites by 0.1. Most hardly moved, and a few by 1 eV or more. Those starts moved HSE06's vertical levels by 0.4 eV, and formation energies in both HSE06 and r²SCAN by 0.2, apart from two sites in Si₃N₄. Where we compared them, HSE06's gaps of such cells lay from about 1.5 eV under measured ones (SiO₂ and AlN) to about 1 over (Nb₂O₅), so whether a level near an edge is in a real film's gap isn't settled.", "check_against_measurements": "In HSE06, eleven vertical levels in amorphous oxides were 0.9 eV from measured absorption, photoemission and detrapping energies (root mean square), which misses our bar of 0.6, though an absorption also has the attraction that these leave out. The error in a change was 1.2 eV, against 2.1 for predicting none. HSE06's thermodynamic levels in two silicate glasses failed against redox potentials in melts: under 80% of pairs were in order, and changes were worse than predicting none. A melt compensates each charge and these cells don't, and the errors follow the defect's charge, by about 1 eV for each unit.", "definitions": "A level is the Fermi level at which two relaxed charges are equal in energy, whatever barrier lies between them. A vertical level keeps the atoms of its first charge, and has no attraction between electron and hole. Each method's edges are its own highest filled and lowest empty levels of the same cell with nothing added. They can be tail states, and they and the film's own traps can lie on the miscoordinated atoms that a fast quench leaves. U is the level at which a charge gains an electron less that at which it loses one. It is given only at sites where every carrier is on or beside the defect, and the spin on the Nb changes in both steps with no bond between anions made or broken, so its mean needn't be the difference of the mean levels. A carrier counts as spread if under about half of it lies in a sphere of 15 atoms' volume. So small a cell can't hold a shallow, hydrogen-like state. A state with no unpaired electron is spin-restricted. Each method has its own state of each charge, which is the lowest that it found, except that one with a spread carrier has to be 0.7 eV lower to count, and one with a carrier trapped elsewhere 0.5 eV. Charges that weren't tried can be lower, as the film itself can trap further carriers. A bond is any contact within 0.45 Å of the covalent radii's sum that no third atom bridges at over 80°. Formation energies have the Fermi level at the method's own valence edge, and exchange atoms with bcc Nb and ω-Ti. They leave out what the glass itself gained, where undoing the defect shows a gain. If the Nb held all the change, its formal valence would be the charge plus 4. An atom's spin or share is that in its Voronoi cell.", "charges_tried": ["+1", "0", "−1"], "site": "6 of 6", "place_angstrom": [6.78, 5.05, 8.0], "bonds_of_the_Ti_that_was_there_in_r2scan": "O at 1.81, O at 1.88, O at 1.91, O at 2.05, O at 2.19, O at 2.42 Å", "the_host_cells_atoms_by_number_of_bonds_in_r2scan": {"O": {"2": 15, "3": 45, "4": 12}, "Ti": {"5": 8, "6": 23, "7": 5}}, "structure_before_relaxing_made_from_the_r2scan_host": {"lattice_angstrom": [[10.582, -0.169, -0.152], [-0.168, 10.951, 0.12], [-0.153, 0.122, 10.548]], "positions_angstrom": {"O1": [-0.01, 3.15, 8.22], "O2": [9.37, 5.27, 8.88], "O3": [4.66, -0.02, 1.69], "O4": [3.52, 3.83, 6.7], "O5": [1.16, 2.45, 2.52], "O6": [7.96, 3.39, 7.78], "O7": [9.93, 7.89, 6.51], "O8": [0.43, 7.26, 8.75], "O9": [1.83, 9.92, 9.15], "O10": [1.32, 9.81, 6.56], "O11": [4.61, 10.17, 10.16], "O12": [5.74, 5.97, 4.16], "O13": [5.62, 3.78, 8.56], "O14": [8.03, 3.57, 0.27], "O15": [0.67, 0.61, 4.63], "O16": [9.16, 1.46, 3.09], "O17": [7.42, 1.65, 5.21], "O18": [1.47, 5.74, 0.22], "O19": [4.72, 2.76, 0.78], "O20": [10.18, -0.33, 0.87], "O21": [1.76, 2.77, 5.14], "O22": [5.36, 8.09, 8.54], "O23": [0.26, 4.29, 3.61], "O24": [9.64, 9.71, 8.53], "O25": [5.68, 10.99, 4.35], "O26": [4.63, 3.5, 3.89], "O27": [6.1, 4.71, 1.46], "O28": [6.47, 1.17, 0.17], "O29": [2.71, 4.11, 1.88], "O30": [10.23, 8.82, 3.35], "O31": [8.55, 1.42, 9.38], "O32": [7.33, 10.29, 2.22], "O33": [3.77, 10.02, 7.43], "O34": [6.11, 7.77, 0.71], "O35": [7.59, 6.44, 2.45], "O36": [2.42, 8.8, 2.45], "O37": [0.41, 1.0, 9.59], "O38": [1.6, 11.02, 2.26], "O39": [7.51, 7.66, 5.13], "O40": [1.88, 4.78, 8.23], "O41": [8.64, 7.13, 0.03], "O42": [3.81, 5.35, 9.89], "O43": [2.73, 7.62, 7.74], "O44": [9.64, 6.5, 4.27], "O45": [8.19, 5.31, 6.35], "O46": [0.36, 5.3, 6.32], "O47": [4.0, 1.53, 8.75], "O48": [7.36, 9.68, 10.12], "O49": [9.75, 5.23, 1.09], "O50": [1.84, 1.57, 7.21], "O51": [6.51, 9.68, 6.74], "O52": [2.88, 5.04, 4.55], "O53": [3.11, 10.13, 4.9], "O54": [6.7, 5.86, 9.69], "O55": [5.56, 5.92, 6.8], "O56": [6.58, 1.99, 2.82], "O57": [8.51, 10.13, 4.84], "O58": [3.34, 1.38, 3.77], "O59": [4.65, 8.32, 5.73], "O60": [1.79, 7.45, 5.09], "O61": [7.66, 7.31, 7.89], "O62": [5.93, 3.48, 5.94], "O63": [0.57, 8.12, 0.8], "O64": [5.29, 8.68, 2.81], "O65": [2.96, 7.82, 10.3], "O66": [0.15, 3.09, 0.41], "O67": [2.66, 1.29, 0.13], "O68": [7.97, 4.11, 4.16], "O69": [9.87, 2.75, 5.64], "O70": [4.68, 1.25, 6.09], "O71": [1.31, 6.26, 2.64], "O72": [4.0, 6.35, 1.9], "Ti73": [7.83, 5.43, 0.76], "Ti74": [2.17, 0.76, 5.47], "Ti75": [6.95, 7.91, 9.56], "Ti76": [10.16, 6.58, 10.28], "Ti77": [2.37, 7.3, 1.41], "Ti78": [5.65, 1.98, 4.56], "Ti79": [6.58, 2.72, 1.18], "Ti80": [0.74, 4.36, 1.75], "Ti81": [4.63, 4.91, 5.28], "Ti82": [11.09, 9.3, 1.92], "Ti83": [7.84, 5.87, 4.22], "Ti84": [0.95, 1.36, 0.87], "Ti85": [4.27, 4.63, 0.94], "Ti86": [-0.04, 2.32, 4.13], "Ti87": [3.79, 9.01, 8.99], "Ti88": [0.86, 6.01, 4.39], "Ti89": [5.02, 10.27, 5.98], "Ti90": [7.78, 0.33, 3.63], "Ti91": [4.69, 2.73, 7.41], "Ti92": [8.13, 3.26, 5.85], "Ti93": [9.2, 3.14, 9.23], "Ti94": [3.24, 10.59, 3.04], "Ti95": [9.7, 6.07, 7.18], "Ti96": [6.29, 7.83, 6.63], "Ti97": [2.78, 3.29, 3.62], "Ti98": [9.21, 8.47, 4.88], "Ti99": [4.68, 1.02, -0.04], "Ti100": [2.35, 6.23, 9.11], "Ti101": [1.21, 3.59, 6.98], "Ti102": [0.48, 9.05, 8.02], "Ti103": [9.09, -0.21, 9.76], "Ti104": [2.06, 0.79, 8.9], "Ti105": [2.75, 8.54, 6.1], "Ti106": [5.65, 6.99, 2.47], "Ti107": [5.99, 9.63, 1.24], "Nb108": [6.78, 5.05, 8.0]}}, "gap_in_hse06_ev": 4.19, "gap_in_r2scan_ev": 2.93, "levels": [{"charges": "+1/0", "above_valence_edge_in_hse06_ev": 3.47, "below_conduction_edge_in_hse06_ev": 0.71, "above_valence_edge_in_r2scan_ev": 2.85, "notes_on_hse06": ["Here a carrier lies mainly on the film's atoms beyond the defect's first neighbours at charge 0, in a trap that the film has anyway or that the defect made."]}, {"charges": "0/−1", "above_valence_edge_in_hse06_ev": 3.51, "below_conduction_edge_in_hse06_ev": 0.68, "above_valence_edge_in_r2scan_ev": 2.95, "notes_on_hse06": ["Here a carrier lies mainly on the film's atoms beyond the defect's first neighbours at charge 0 and −1, in a trap that the film has anyway or that the defect made."]}], "states_in_hse06": [{"charge": "+1", "unpaired_electrons": 0, "lowest_of_the_charges_tried_at_fermi_levels": "below 3.47 eV", "formation_energy_in_r2scan_ev": -1.63, "correction_included_in_hse06_ev": 0.11, "bonds_of_the_added_Nb": "O at 1.88, O at 1.91, O at 1.94, O at 2.03, O at 2.15, O at 2.25, O at 2.46 Å", "unpaired_electrons_tried_in_either_method": [0], "starts": {"HSE06": 1, "r²SCAN": 7}, "largest_force_ev_per_angstrom": 0.028, "relaxed_positions_of_atoms_that_moved_over_0.15_angstrom": {"O2": [9.22, 5.28, 8.85], "O48": [7.47, 9.67, 9.97], "Ti107": [5.88, 9.62, 1.38], "Nb108": [6.92, 5.11, 8.03]}}, {"charge": "0", "unpaired_electrons": 1, "carriers": "some trapped elsewhere in the film", "lowest_of_the_charges_tried_at_fermi_levels": "above 3.47 eV and below 3.51 eV", "formation_energy_in_r2scan_ev": 1.22, "bonds_of_the_added_Nb": "O at 1.88, O at 1.91, O at 1.95, O at 2.02, O at 2.14, O at 2.25, O at 2.48 Å", "atoms_with_most_spin": [{"atom": "Ti101", "spin": 0.82, "from_the_added_atom_angstrom": 5.4, "bonds": "O at 1.92, O at 1.97, O at 2.05, O at 2.10, O at 2.18, O at 2.25, O at 2.37 Å"}], "other_minima": [{"uncorrected_energy_over_this_in_hse06_ev": 0.14, "unpaired_electrons": 1}], "unpaired_electrons_tried_in_either_method": [1], "starts": {"HSE06": 2, "r²SCAN": 7}, "largest_force_ev_per_angstrom": 0.023, "relaxed_positions_of_atoms_that_moved_over_0.15_angstrom": {"Ti101": [1.31, 3.58, 6.87]}}, {"charge": "−1", "unpaired_electrons": 2, "carriers": "some trapped elsewhere in the film", "lowest_of_the_charges_tried_at_fermi_levels": "above 3.51 eV", "formation_energy_in_r2scan_ev": 4.16, "correction_included_in_hse06_ev": -0.02, "bonds_of_the_added_Nb": "O at 1.88, O at 1.91, O at 1.94, O at 2.01, O at 2.14, O at 2.28, O at 2.44 Å", "atoms_with_most_spin": [{"atom": "Ti81", "spin": 0.87, "from_the_added_atom_angstrom": 3.5, "bonds": "O at 1.99, O at 2.02, O at 2.06, O at 2.09, O at 2.13, O at 2.13 Å"}, {"atom": "Ti101", "spin": 0.83, "from_the_added_atom_angstrom": 5.4, "bonds": "O at 1.93, O at 1.98, O at 2.04, O at 2.10, O at 2.19, O at 2.19, O at 2.40 Å"}], "other_minima": [{"uncorrected_energy_over_this_in_hse06_ev": 0.39, "unpaired_electrons": 2}, {"uncorrected_energy_over_this_in_hse06_ev": 0.59, "unpaired_electrons": 0}, {"uncorrected_energy_over_this_in_hse06_ev": 0.83, "unpaired_electrons": 0, "carriers": "on or beside the defect"}], "unpaired_electrons_tried_in_either_method": [0, 2], "starts": {"HSE06": 4, "r²SCAN": 12}, "largest_force_ev_per_angstrom": 0.022, "relaxed_positions_of_atoms_that_moved_over_0.15_angstrom": {"O24": [9.76, 9.78, 8.43], "O48": [7.49, 9.68, 9.95], "O52": [2.67, 4.94, 4.55], "Ti88": [1.03, 5.91, 4.38], "Ti93": [9.35, 3.16, 9.2], "Ti101": [1.32, 3.57, 6.86], "Ti107": [5.86, 9.61, 1.38], "Nb108": [6.94, 5.1, 8.05]}}]}